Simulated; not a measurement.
{"formula": "ScNbO4", "space_group": "P2/c", "property": "point defect", "of": {"defect": "W on Nb's site"}, "method": {"name": "HSE06 supercell at one k-point, with the atoms relaxed from where r²SCAN left them after a search in PBEsol, and corrected for its size, with r²SCAN's changes of energy in a larger supercell of 240 atoms", "program": "VASP 6.6.1, with our DFT code for the band gap and the permittivities, and pydefect 0.10.1 for the correction", "known_error": "Twenty donors' levels were 0.13 eV from measured ones on average, but the eight deeper than 0.1 eV were 0.3 off and the worst 1.2; those tests had no larger supercell and no relaxation in the hybrid."}, "notes": ["Charges from +1 to −3 were calculated, in a supercell of 96 atoms whose images lie 11.2 Å apart. There, at one mean-value k-point, away from Γ, VASP relaxed 28 defect structures with PBEsol, and then, with r²SCAN, the best at each charge that the defect held. A relaxation stops, often at its first step in the second functional, once it is predicted to gain under 4 meV more in the first or 8 meV in the second, and that gain is counted. One that runs out of steps may have up to 50 meV left. The size correction (after Kumagai and Oba) uses a static permittivity of 19 to 32 by axis.", "Each charge's spin was chosen at a k-point that splits degenerate levels, and in PBEsol unless another came close there, so a higher one may be the true one. Only the nearest neighbours are listed, so longer bonds may be left out.", "Spin–orbit coupling is left out, though it is strong in the 5d shell of W, so any level or spin that involves that shell is less sure.", "The remaining notes are on the crystal's structure and ground state.", "In a wide-gap oxide of Ti, V, Nb, Ta, Mo or W, the gap in r²SCAN is typically 0 to 15% below the measured edge of absorption, by our tests."], "caution": "Some of these results are doubtful; see the notes after them.", "values": {"host_band_gap_eV": 5.21, "stable_charges": null, "transition_levels": [{"charges": "+1/0", "above_valence_band_eV": 4.0, "below_conduction_band_eV": 1.21}, {"charges": "0/-2", "above_valence_band_eV": null, "below_conduction_band_eV": null}, {"charges": "-2/-3", "above_valence_band_eV": 4.92, "below_conduction_band_eV": 0.29}], "capture_of_a_carrier": {"charge_before": 0, "captures": "hole", "zero_phonon_line_eV": 4.0, "relaxation_energy_eV": 0.97, "mean_phonon_energy_meV": 92, "huang_rhys_factor": 10.5, "classical_barrier_to_nonradiative_capture_eV": 2.38, "emission_peak_if_radiative_eV": 3.04, "emission_width_at_300_K_eV": 0.72}}, "structure": {"cell": {"a": 4.821, "b": 5.689, "c": 5.093, "beta": 91.08}, "sites": [["Sc", "2e", 0, 0.1824, 0.25], ["Nb", "2f", 0.5, 0.6838, 0.25], ["O", "4g", 0.236, 0.1144, 0.5928], ["O", "4g", 0.2815, 0.3937, 0.0621]], "relaxed_in": "r²SCAN", "starting_structure": "a calculated one from the Materials Project"}, "ground_state": {"method": "r²SCAN", "program": "our DFT code", "energy_above_hull_meV_per_atom": 0, "magnetic_order": "none"}, "notes_on_the_results": {"notes": ["VASP then relaxed the perfect cell and five of the defect's structures in HSE06, on the same lattice. The perfect cell's atoms moved by up to 0.02 Å, which gained 0.12 eV, and the defect's structures were given the same moves beforehand. The valence-band top is the perfect cell's highest level, moved by r²SCAN's step from its k-point to the true top. The gap of 5.21 eV is HSE06's by our DFT code on r²SCAN's structure, plus the 0.08 eV by which relaxing widened it at the cell's k-point.", "The study in r²SCAN has these doubts. The closed shell at a charge of −1 came out unstable beside a stable open one, from whose structure it wasn't started. So a lower form or spin of it may have been missed, and its energy and levels aren't settled. The hybrid started only from its structures, so a level beside a charge of −1 isn't settled here either.", "With r²SCAN, VASP also relaxed the states that are stable or nearly so in a larger supercell, of 240 atoms whose images lie 15.4 Å apart, and corrected them likewise. That changed their energies by +0.01 eV at +1, 0.00 eV at 0, +0.07 eV at −1, +0.10 eV at −2 and +0.13 eV at −3. HSE06 wasn't run in that cell, and its energies at those charges are given the same changes.", "As the Fermi level rises through the gap, the defect's charge seems to go from +1 to 0, then −2, then −3. (+1/0) lies 4.00 eV above the valence-band top and 1.21 eV below the conduction-band bottom. (0/−2) isn't settled, and came out 4.60 eV above the valence-band top and 0.61 eV below the conduction-band bottom. It takes more than one electron at once (negative U), and there the charge −1 lies 0.11 eV higher. (−2/−3) lies 4.92 eV above the valence-band top and 0.29 eV below the conduction-band bottom.", "Counting from the valence-band top, the study from r²SCAN's energies, in HSE06's gap of 5.13 eV on r²SCAN's structure, has (+1/0) at 4.12 eV; (0/−2) at 4.59 eV; (−2/−3) at 4.78 eV. Not all of that study's levels are settled.", "At a charge of +1, it has 6 O at 1.82 to 2.08 Å, where Nb had 6 O at 1.87 to 2.16 Å. At a charge of 0, with one unpaired electron and 83% of the atoms' spin on one W, it has 6 O at 1.90 to 2.10 Å, where Nb had 6 O at 1.87 to 2.16 Å. At a charge of −2, with one unpaired electron and 74% of the atoms' spin on one W, it has 6 O at 1.93 to 2.12 Å, where Nb had 6 O at 1.87 to 2.16 Å, and lies 0.3 Å off the site. At a charge of −3, it has 6 O at 1.97 to 2.16 Å, where Nb had 6 O at 1.87 to 2.16 Å, and lies 0.4 Å off the site.", "The defect's own relaxation in HSE06 gained 0.01 eV at +1, 0.02 eV at 0, 0.02 eV at −1, 0.04 eV at −2 and 0.05 eV at −3.", "At a charge of 0 the defect can capture a hole from the valence-band top, which frees 4.00 eV. The atoms then move, by 1.2 amu^½ Å in mass-weighted distance, and give 0.97 eV to phonons, so the emission peaks at 3.04 eV. Of that relaxation, 0.32 eV is the correction for the cell's size, mostly for the ions' polarisation beyond it. The motion and its forces are only those within the cell. By the forces that set off that motion, the phonons' mean energy is 92 meV, and so the Huang–Rhys factor is 11. That makes the band 0.70 eV wide at half its height in the cold, and 0.72 eV at 300 K. The two states' parabolas cross 2.4 eV up, which is the classical barrier to capture without light. Any error in HSE06's gap passes into these energies. Stiff modes rule the phonons' mean energy, so the Huang–Rhys factor is a lower bound. This isn't the light of a transition within W's own d or f shells, which wasn't calculated. In our one test, HSE06 put the emission of C in GaN 0.6 eV too low.", "Where W has a partly filled d or f shell, its levels are less sure, since its starting structures and spins come from semilocal functionals, and a hybrid too can misplace such a shell. That near the conduction-band bottom, and at so high a charge, (−2/−3) may not lie in the gap at all, given the error of the correction for the cell's size.", "In the study in r²SCAN, the last electron at a charge of −3 is bound hardly more deeply, if at all, than one that traps itself in the perfect crystal, which gains 0.40 eV with its self-interaction avoided. So it may belong or pass to the host, and that charge may not be stable. In such a compound of Nb, HSE06's gap may be too wide as well as too narrow, and the levels' depths err with it."]}, "run_times": {"this_property": ["Our DFT code, r²SCAN single point (12 atoms, 72 k-points): 7 s on 4 vCPUs (AMD EPYC).", "Our DFT code, HSE06 single point with band energies (12 atoms, 40 k-points, bands at 12 k-points): 70 s on 16 vCPUs (AMD EPYC).", "Our DFT code, r²SCAN single point with band energies (12 atoms, 144 k-points, bands at 4 k-points): 11 s on 4 vCPUs (AMD EPYC).", "Our DFT code, r²SCAN DFPT Γ-point phonons, permittivity and Born charges with their ground state (12 atoms, 72 k-points, further k-points of its own for the field's response): 17 s on 16 vCPUs (AMD EPYC).", "pydefect, finite-size charge corrections, 38 runs: 2 to 3 s each on 4 vCPUs, summing to 91 s.", "Its runs, timed or not, include those on the perfect crystal, and the semilocal search for the defect's structures."]}}